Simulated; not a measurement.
{"material": "NiAl on AlN(0001)", "family": "contacts to nitride semiconductors", "design": {"semiconductor": "AlN", "face": "(0001)", "contact": "NiAl"}, "name": "NiAl on AlN(0001)", "semiconductor": "AlN", "semiconductor_face": "(0001)", "contact": "NiAl", "contact_structure": "CsCl type", "contact_space_group": "Pm-3m", "spin": "none, so any magnetic order is left out", "terminating_element": null, "segregated_element": null, "method": "Periodic cells of alternating semiconductor and contact, each with two interfaces and its own orientation of the contact, which takes the strain. The learned potential PET-MAD chose each cell's endings and arrangement. Our DFT code then relaxed all but the semiconductor's middle in r²SCAN (PAW, 480 eV). A barrier joins r²SCAN's Fermi level to the bulk's HSE06 band edges through the electrostatic potential in that middle, with spin–orbit coupling in the valence edge. It is the named face's, and the interface energy is the mean of that face's and the opposite one's. The interface energy is against the bulk semiconductor and the strained contact, whose strain energy is the learned potential's, at the chemical potentials given, which are in the middle of any range that is left free, and against the pure element for any added atoms. That with no reservoir has each cell at the potentials that favour it least, of those that the two crystals allow. A relaxation has settled once its forces are under 0.12 eV/Å and the next step promises under 0.03 eV, or once they are under 0.35 eV/Å and two steps have gained under 0.03 eV.", "check_against_measurements": {"summary": "This method failed its comparison with measurements on such contacts. Against published electron barriers of 13 contacts on GaN and AlN, it was 1.16 eV off (root mean square), though studies of n-type and p-type layers differ by more than that among themselves. Within one study, the difference between two contacts was 1.00 eV off, which is worse than the 0.42 eV of predicting none. AlGaN₂, BN, most compounds and interface energies are unchecked. That comparison came before the search was made to favour stoichiometric faces, and a rerun of most of its cases was still worse than predicting none. The calculated gaps of GaN and AlN are 3.15 and 5.61 eV, against a measured 3.43 (Liu et al., MRS Proceedings) and 6.02 (Physical Review B 82, 075208, 2010). So these values are this method's, and aren't known to be a real contact's.", "properties": {}}, "notes": ["on this polar face the barrier is rough, as the potential's slope in the semiconductor's middle is followed in a straight line to the face", "every interface is clean and at 0 K; the search lets the outer 3 to 4 Å of each crystal mix, which for a reactive metal can take up most or all of the contact, as that may be only 11 Å thick", "the search is short and can miss the lowest arrangement, and the barriers have no image lowering or band bending", "the k-mesh is shifted to leave out the zone's centre, so states at a band's very edge aren't sampled; a negative barrier means that the Fermi level lies in the band, and its size is rough", "VASP supplied the band edges' small steps from the k-mesh to the true extrema, and the spin–orbit shift", "in choosing the cells, any more or less N than a stoichiometric face has was priced at whichever end of the semiconductor's range of chemical potentials favours it least", "the search could add or remove outer atoms, so the element that meets the contact needn't be the one that usually ends this face"], "electron_barrier_eV": 2.58, "hole_barrier_eV": 3.03, "hse06_band_gap_eV": 5.61, "interface_energy_J_per_m2": 2.23, "interface_energy_with_no_reservoir_J_per_m2": 2.46, "values_are": "means over the cells", "cells_without_a_result": 0, "barrier_standard_error_eV": 0.22, "barrier_standard_error_is": "from these cells' scatter", "chemical_potentials_against_the_elements_eV": {"Al": -0.68, "N": -2.59, "Ni": -0.68}, "cells": [{"contact_face": "(110)", "contact_strains_percent": [2.3, -6.1], "area_angstrom2": 66.8, "formula": "Al114N72Ni39", "electron_barrier_eV": 2.95, "hole_barrier_eV": 2.65, "interface_energy_J_per_m2": 2.04, "rough_electron_barrier_at_the_opposite_face_eV": 2.02, "k_mesh": [6, 2, 1], "largest_force_eV_per_angstrom": 0.077, "relaxation_settled": true, "thickest_mixed_layer_angstrom": 0.0, "contact_atoms": 81, "contact_atoms_over_3.6_angstrom_from_the_semiconductors": 60, "structure_from_the_learned_potential": {"lattice_angstrom": [[0.0, 5.38, 0.0], [-12.424, 0.0, 0.0], [3.591, 2.63, 37.29]], "species": ["Al", "Al", "Al", "Al", "Al", "Al", "Ni", "Ni", "Ni", "Ni", "Ni", "Ni", "Ni", "Ni", "Ni", "Al", "Al", "Al", "Al", "Al", "Al", "N", "N", "N", "N", "N", "N", "N", "N", "Al", "Al", "Al", "Al", "Al", "Al", "Al", "Al", "N", "N", "N", "N", "N", "N", "N", "N", "Al", "Al", "Al", "Al", "Al", "Al", "Al", "Al", "N", "N", "N", "N", "N", "N", "N", "N", "Al", "Al", "Al", "Al", "Al", "Al", "Al", "Al", "N", "N", "N", "N", "N", "N", "N", "N", "Al", "Al", "Al", "Al", "Al", "Al", "Al", "Al", "N", "N", "N", "N", "N", "N", "N", "N", "Al", "Al", "Al", "Al", "Al", "Al", "Al", "Al", "N", "N", "N", "N", "N", "N", "N", "N", "Al", "Al", "Al", "Al", "Al", "Al", "Al", "Al", "N", "N", "N", "N", "N", "N", "N", "N", "Al", "Al", "Al", "Al", "Al", "Al", "Al", "Al", "N", "N", "N", "N", "N", "N", "N", "N", "Al", "Al", "Al", "Al", "Al", "Al", "Al", "Al", "N", "N", "N", "N", "N", "N", "N", "N", "Al", "Al", "Al", "Al", "Al", "Al", "Al", "Al", "Ni", "Ni", "Ni", "Al", "Al", "Al", "Al", "Al", "Al", "Ni", "Ni", "Ni", "Ni", "Ni", "Ni", "Ni", "Ni", "Ni", "Al", "Al", "Al", "Al", "Al", "Al", "Ni", "Al", "Ni", "Al", "Ni", "Al", "Ni", "Al", "Ni", "Al", "Ni", "Al", "Ni", "Al", "Ni", "Al", "Ni", "Al", "Ni", "Al", "Ni", "Al", "Ni", "Al", "Ni", "Al", "Ni", "Al", "Ni", "Al", "Ni", "Al", "Ni", "Al", "Ni", "Al"], "cartesian_positions_angstrom": [[-2.096, 3.21, -14.216], [-10.332, 3.209, -14.214], [-6.214, 0.526, -14.199], [-2.029, 0.482, -14.171], [-6.212, 3.156, -14.162], [-10.396, 0.482, -14.169], [-12.426, 1.862, -14.057], [-12.425, 4.469, -14.059], [-8.237, 4.461, -14.022], [-4.192, 4.463, -14.019], [-8.344, 1.76, -13.999], [-4.084, 1.758, -14.0], [-10.34, 1.992, -12.262], [-2.078, 1.995, -12.262], [-6.21, 4.776, -12.18], [-0.0, 0.459, -12.183], [-7.925, 2.973, -12.079], [-4.496, 2.974, -12.081], [-3.718, 0.251, -12.072], [-8.705, 0.248, -12.075], [-12.42, 3.172, -11.971], [-10.956, 2.703, -10.389], [-1.468, 2.703, -10.386], [-12.424, 5.36, -10.323], [-9.268, 0.0, -10.268], [-3.154, 0.0, -10.266], [-6.211, 5.367, -10.243], [-7.771, 2.702, -10.219], [-4.652, 2.701, -10.22], [-1.588, 4.488, -9.716], [-10.835, 4.488, -9.716], [-9.349, 1.813, -9.695], [-3.074, 1.813, -9.693], [-6.211, 1.769, -9.674], [-12.424, 1.76, -9.614], [-4.7, 4.489, -9.598], [-7.723, 4.49, -9.598], [-1.552, 4.477, -7.83], [-10.871, 4.477, -7.83], [-9.341, 1.799, -7.809], [-3.083, 1.799, -7.808], [-6.211, 1.789, -7.781], [0.0, 1.784, -7.775], [-4.656, 4.484, -7.738], [-7.767, 4.484, -7.738], [-9.327, 0.004, -7.171], [-7.768, 2.682, -7.167], [-4.656, 2.681, -7.166], [-3.098, 0.004, -7.171], [0.0, 5.362, -7.177], [-1.555, 2.695, -7.163], [-10.869, 2.695, -7.163], [-6.212, 0.005, -7.139], [-9.327, 0.002, -5.287], [-10.873, 2.692, -5.286], [-6.212, 5.379, -5.264], [-7.77, 2.683, -5.282], [-3.097, 5.381, -5.286], [-4.654, 2.684, -5.281], [-0.0, -0.004, -5.295], [-1.55, 2.692, -5.286], [-10.872, 4.484, -4.669], [-0.0, 1.791, -4.674], [-7.768, 4.481, -4.674], [-9.319, 1.792, -4.67], [-4.656, 4.481, -4.674], [-6.212, 1.793, -4.668], [-1.552, 4.484, -4.669], [-3.105, 1.792, -4.67], [-10.871, 4.483, -2.781], [0.0, 1.793, -2.781], [-7.765, 4.483, -2.781], [-9.318, 1.793, -2.781], [-4.659, 4.483, -2.781], [-6.212, 1.793, -2.781], [-1.553, 4.483, -2.781], [-3.106, 1.793, -2.781], [-9.318, 0.0, -2.193], [-10.871, 2.69, -2.193], [-6.212, 5.38, -2.193], [-7.765, 2.69, -2.193], [-3.106, 5.38, -2.193], [-4.659, 2.69, -2.193], [0.0, 0.0, -2.193], [-1.553, 2.69, -2.193], [-9.318, 0.0, -0.294], [-10.871, 2.69, -0.294], [-6.212, 5.38, -0.294], [-7.765, 2.69, -0.294], [-3.106, 5.38, -0.294], [-4.659, 2.69, -0.294], [0.0, 0.0, -0.294], [-1.553, 2.69, -0.294], [-10.871, 4.483, 0.294], [0.0, 1.793, 0.294], [-7.765, 4.483, 0.294], [-9.318, 1.793, 0.294], [-4.659, 4.483, 0.294], [-6.212, 1.793, 0.294], [-1.553, 4.483, 0.294], [-3.106, 1.793, 0.294], [-10.871, 4.483, 2.193], [0.0, 1.793, 2.193], [-7.765, 4.483, 2.193], [-9.318, 1.793, 2.193], [-4.659, 4.483, 2.193], [-6.212, 1.793, 2.193], [-1.553, 4.483, 2.193], [-3.106, 1.793, 2.193], [-9.318, 0.0, 2.781], [-10.871, 2.69, 2.781], [-6.212, 5.38, 2.781], [-7.765, 2.69, 2.781], [-3.106, 5.38, 2.781], [-4.659, 2.69, 2.781], [0.0, 0.0, 2.781], [-1.553, 2.69, 2.781], [-9.318, 0.0, 4.684], [-10.871, 2.69, 4.691], [-6.212, 5.38, 4.69], [-7.765, 2.69, 4.687], [-3.106, 5.38, 4.69], [-4.659, 2.69, 4.684], [-0.001, 0.0, 4.684], [-1.553, 2.69, 4.686], [-10.871, 4.488, 5.261], [-0.002, 1.791, 5.264], [-7.767, 4.483, 5.264], [-9.317, 1.791, 5.264], [-4.66, 4.48, 5.265], [-6.211, 1.796, 5.263], [-1.551, 4.482, 5.264], [-3.107, 1.796, 5.262], [-10.871, 4.494, 7.171], [-3.108, 1.801, 7.174], [-6.21, 1.799, 7.175], [-0.002, 1.788, 7.178], [-1.551, 4.481, 7.177], [-7.768, 4.482, 7.177], [-9.317, 1.788, 7.179], [-4.659, 4.477, 7.182], [-10.871, 2.702, 7.719], [-3.104, 0.008, 7.726], [-6.214, 0.006, 7.729], [-7.766, 2.689, 7.745], [-1.552, 2.688, 7.747], [-0.001, 5.375, 7.755], [-9.318, 5.374, 7.756], [-4.659, 2.683, 7.758], [-10.872, 2.717, 9.624], [-3.115, 0.015, 9.64], [-6.203, 0.012, 9.645], [-7.782, 2.683, 9.671], [-1.539, 2.682, 9.675], [-0.017, 5.369, 9.693], [-9.307, 5.368, 9.697], [-4.662, 2.681, 9.707], [-4.656, 4.491, 10.191], [-9.36, 1.795, 10.22], [-12.384, 1.794, 10.224], [-1.598, 4.477, 10.263], [-7.726, 4.476, 10.269], [-6.24, 1.789, 10.317], [-3.086, 1.79, 10.323], [-10.876, 4.483, 10.347], [-10.905, 1.751, 12.584], [-2.612, 4.438, 12.664], [-6.778, 4.435, 12.683], [-4.691, 3.085, 12.763], [-8.838, 0.404, 12.772], [-0.547, 0.406, 12.78], [-0.552, 3.106, 12.8], [-8.833, 3.107, 12.8], [-4.693, 0.418, 12.824], [-6.743, 1.751, 12.782], [-2.642, 1.751, 12.794], [-10.903, 4.444, 12.826], [-4.694, 4.437, 14.888], [-8.814, 1.751, 14.88], [-0.572, 1.752, 14.891], [-0.525, 4.445, 14.895], [-8.856, 4.446, 14.887], [-4.689, 1.757, 14.906], [-10.904, 0.427, 14.824], [-2.62, 3.107, 14.831], [-10.904, 3.082, 14.83], [-2.621, 0.397, 14.835], [-6.763, 3.105, 14.83], [-6.762, 0.4, 14.832], [-10.904, 4.444, 16.924], [-0.55, 0.409, 16.959], [-6.765, 4.443, 16.909], [-8.832, 0.408, 16.946], [-2.616, 4.441, 16.913], [-4.691, 0.406, 16.958], [-10.902, 1.752, 16.901], [-0.55, 3.096, 16.958], [-6.757, 1.752, 16.92], [-8.832, 3.098, 16.941], [-2.625, 1.753, 16.922], [-4.691, 3.098, 16.963], [-8.834, 4.44, 19.019], [-10.904, 0.411, 18.988], [-4.693, 4.441, 19.04], [-6.762, 0.409, 18.99], [-0.55, 4.441, 19.036], [-2.621, 0.406, 18.989], [-8.833, 1.757, 19.011], [-10.906, 3.096, 18.983], [-4.692, 1.75, 19.043], [-6.761, 3.098, 18.985], [-0.553, 1.751, 19.046], [-2.622, 3.094, 18.994], [-6.753, 4.441, 21.039], [-8.834, 0.404, 21.076], [-2.622, 4.438, 21.029], [-4.688, 0.395, 21.126], [-10.915, 4.441, 21.04], [-0.557, 0.396, 21.125], [-6.783, 1.76, 21.053], [-8.834, 3.106, 21.107], [-2.623, 1.745, 21.066], [-4.7, 3.086, 21.126], [-10.886, 1.759, 21.049], [-0.544, 3.086, 21.126]]}, "structure_relaxed_in_r2scan": {"lattice_angstrom": [[0.0, 5.38, 0.0], [-12.424, 0.0, 0.0], [3.618, 2.675, 37.274]], "species": ["Al", "Al", "Al", "Al", "Al", "Al", "Ni", "Ni", "Ni", "Ni", "Ni", "Ni", "Ni", "Ni", "Ni", "Al", "Al", "Al", "Al", "Al", "Al", "N", "N", "N", "N", "N", "N", "N", "N", "Al", "Al", "Al", "Al", "Al", "Al", "Al", "Al", "N", "N", "N", "N", "N", "N", "N", "N", "Al", "Al", "Al", "Al", "Al", "Al", "Al", "Al", "N", "N", "N", "N", "N", "N", "N", "N", "Al", "Al", "Al", "Al", "Al", "Al", "Al", "Al", "N", "N", "N", "N", "N", "N", "N", "N", "Al", "Al", "Al", "Al", "Al", "Al", "Al", "Al", "N", "N", "N", "N", "N", "N", "N", "N", "Al", "Al", "Al", "Al", "Al", "Al", "Al", "Al", "N", "N", "N", "N", "N", "N", "N", "N", "Al", "Al", "Al", "Al", "Al", "Al", "Al", "Al", "N", "N", "N", "N", "N", "N", "N", "N", "Al", "Al", "Al", "Al", "Al", "Al", "Al", "Al", "N", "N", "N", "N", "N", "N", "N", "N", "Al", "Al", "Al", "Al", "Al", "Al", "Al", "Al", "N", "N", "N", "N", "N", "N", "N", "N", "Al", "Al", "Al", "Al", "Al", "Al", "Al", "Al", "Ni", "Ni", "Ni", "Al", "Al", "Al", "Al", "Al", "Al", "Ni", "Ni", "Ni", "Ni", "Ni", "Ni", "Ni", "Ni", "Ni", "Al", "Al", "Al", "Al", "Al", "Al", "Ni", "Al", "Ni", "Al", "Ni", "Al", "Ni", "Al", "Ni", "Al", "Ni", "Al", "Ni", "Al", "Ni", "Al", "Ni", "Al", "Ni", "Al", "Ni", "Al", "Ni", "Al", "Ni", "Al", "Ni", "Al", "Ni", "Al", "Ni", "Al", "Ni", "Al", "Ni", "Al"], "cartesian_positions_angstrom": [[-2.104, 3.161, -14.243], [-10.332, 3.165, -14.239], [-6.218, 0.468, -14.208], [-2.03, 0.443, -14.18], [-6.215, 3.113, -14.159], [-10.403, 0.44, -14.176], [-12.425, 1.819, -14.067], [-12.433, 4.427, -14.066], [-8.242, 4.42, -13.996], [-4.187, 4.422, -13.997], [-8.336, 1.716, -13.988], [-4.1, 1.712, -13.985], [-10.365, 1.983, -12.245], [-2.057, 1.984, -12.246], [-6.212, 4.789, -12.126], [0.001, 0.419, -12.171], [-7.919, 2.942, -12.064], [-4.506, 2.943, -12.064], [-3.677, 0.217, -12.06], [-8.75, 0.216, -12.061], [-12.422, 3.138, -12.025], [-10.939, 2.705, -10.342], [-1.484, 2.704, -10.342], [-12.423, 5.386, -10.285], [-9.272, 0.002, -10.232], [-3.151, 0.002, -10.232], [-6.211, 5.376, -10.184], [-7.767, 2.707, -10.19], [-4.656, 2.707, -10.19], [-1.581, 4.491, -9.719], [-10.842, 4.491, -9.718], [-9.347, 1.817, -9.701], [-3.076, 1.817, -9.7], [-6.211, 1.777, -9.665], [-12.423, 1.779, -9.622], [-4.696, 4.494, -9.603], [-7.727, 4.494, -9.604], [-1.55, 4.485, -7.805], [-10.873, 4.485, -7.804], [-9.337, 1.803, -7.786], [-3.086, 1.803, -7.785], [-6.211, 1.796, -7.752], [0.0, 1.796, -7.755], [-4.655, 4.488, -7.719], [-7.768, 4.488, -7.719], [-9.327, 0.009, -7.18], [-7.77, 2.687, -7.172], [-4.654, 2.687, -7.172], [-3.096, 0.009, -7.18], [0.0, 5.372, -7.184], [-1.556, 2.702, -7.172], [-10.868, 2.702, -7.172], [-6.212, 0.008, -7.151], [-9.327, 0.005, -5.279], [-10.872, 2.697, -5.278], [-6.212, 5.382, -5.258], [-7.77, 2.687, -5.271], [-3.097, 5.385, -5.279], [-4.654, 2.686, -5.271], [0.0, 0.001, -5.285], [-1.551, 2.697, -5.278], [-10.872, 4.487, -4.676], [0.0, 1.796, -4.682], [-7.768, 4.484, -4.683], [-9.32, 1.795, -4.677], [-4.655, 4.484, -4.682], [-6.212, 1.796, -4.676], [-1.552, 4.487, -4.676], [-3.104, 1.795, -4.677], [-10.871, 4.483, -2.781], [0.0, 1.793, -2.781], [-7.765, 4.483, -2.781], [-9.318, 1.793, -2.781], [-4.659, 4.483, -2.781], [-6.212, 1.793, -2.781], [-1.553, 4.483, -2.781], [-3.106, 1.793, -2.781], [-9.318, 0.0, -2.193], [-10.871, 2.69, -2.193], [-6.212, 5.38, -2.193], [-7.765, 2.69, -2.193], [-3.106, 5.38, -2.193], [-4.659, 2.69, -2.193], [0.0, 0.0, -2.193], [-1.553, 2.69, -2.193], [-9.318, 0.0, -0.294], [-10.871, 2.69, -0.294], [-6.212, 5.38, -0.294], [-7.765, 2.69, -0.294], [-3.106, 5.38, -0.294], [-4.659, 2.69, -0.294], [0.0, 0.0, -0.294], [-1.553, 2.69, -0.294], [-10.871, 4.483, 0.294], [0.0, 1.793, 0.294], [-7.765, 4.483, 0.294], [-9.318, 1.793, 0.294], [-4.659, 4.483, 0.294], [-6.212, 1.793, 0.294], [-1.553, 4.483, 0.294], [-3.106, 1.793, 0.294], [-10.871, 4.483, 2.193], [0.0, 1.793, 2.193], [-7.765, 4.483, 2.193], [-9.318, 1.793, 2.193], [-4.659, 4.483, 2.193], [-6.212, 1.793, 2.193], [-1.553, 4.483, 2.193], [-3.106, 1.793, 2.193], [-9.318, 0.0, 2.781], [-10.871, 2.69, 2.781], [-6.212, 5.38, 2.781], [-7.765, 2.69, 2.781], [-3.106, 5.38, 2.781], [-4.659, 2.69, 2.781], [0.0, 0.0, 2.781], [-1.553, 2.69, 2.781], [-9.318, -0.001, 4.675], [-10.872, 2.689, 4.681], [-6.213, 5.379, 4.681], [-7.766, 2.688, 4.678], [-3.108, 5.379, 4.681], [-4.66, 2.689, 4.676], [-0.002, -0.001, 4.675], [-1.555, 2.688, 4.677], [-10.872, 4.486, 5.27], [-0.004, 1.79, 5.273], [-7.768, 4.481, 5.274], [-9.317, 1.789, 5.273], [-4.66, 4.479, 5.276], [-6.212, 1.794, 5.274], [-1.553, 4.481, 5.274], [-3.109, 1.795, 5.274], [-10.874, 4.49, 7.165], [-3.11, 1.797, 7.171], [-6.213, 1.796, 7.171], [-0.006, 1.786, 7.169], [-1.554, 4.479, 7.171], [-7.769, 4.48, 7.171], [-9.319, 1.785, 7.17], [-4.662, 4.474, 7.176], [-10.874, 2.696, 7.74], [-3.108, 0.003, 7.754], [-6.215, 0.002, 7.756], [-7.77, 2.686, 7.768], [-1.554, 2.686, 7.771], [-0.005, 5.372, 7.777], [-9.32, 5.372, 7.778], [-4.662, 2.68, 7.787], [-10.876, 2.712, 9.62], [-3.118, 0.011, 9.644], [-6.206, 0.009, 9.647], [-7.787, 2.686, 9.669], [-1.539, 2.685, 9.674], [-0.015, 5.368, 9.686], [-9.313, 5.368, 9.69], [-4.664, 2.674, 9.706], [-4.659, 4.486, 10.235], [-9.363, 1.794, 10.25], [-12.386, 1.792, 10.255], [-1.595, 4.478, 10.293], [-7.732, 4.477, 10.294], [-6.246, 1.787, 10.344], [-3.083, 1.788, 10.35], [-10.878, 4.479, 10.358], [-10.906, 1.754, 12.562], [-2.607, 4.44, 12.661], [-6.781, 4.44, 12.67], [-4.691, 3.096, 12.777], [-8.837, 0.412, 12.776], [-0.549, 0.413, 12.786], [-0.553, 3.106, 12.807], [-8.834, 3.106, 12.799], [-4.692, 0.416, 12.826], [-6.74, 1.754, 12.782], [-2.643, 1.754, 12.791], [-10.905, 4.446, 12.814], [-4.692, 4.442, 14.885], [-8.798, 1.757, 14.868], [-0.585, 1.756, 14.887], [-0.517, 4.452, 14.889], [-8.866, 4.452, 14.872], [-4.692, 1.762, 14.894], [-10.903, 0.438, 14.804], [-2.62, 3.114, 14.822], [-10.904, 3.079, 14.811], [-2.623, 0.397, 14.823], [-6.762, 3.113, 14.818], [-6.76, 0.4, 14.821], [-10.902, 4.447, 16.901], [-0.547, 0.414, 16.95], [-6.762, 4.446, 16.904], [-8.828, 0.413, 16.926], [-2.61, 4.444, 16.914], [-4.688, 0.409, 16.948], [-10.897, 1.756, 16.896], [-0.547, 3.099, 16.946], [-6.753, 1.756, 16.909], [-8.83, 3.103, 16.925], [-2.625, 1.755, 16.91], [-4.686, 3.103, 16.949], [-8.828, 4.447, 19.0], [-10.898, 0.413, 18.969], [-4.678, 4.444, 19.031], [-6.753, 0.41, 18.973], [-0.546, 4.444, 19.022], [-2.613, 0.413, 18.979], [-8.824, 1.761, 18.993], [-10.898, 3.101, 18.96], [-4.688, 1.756, 19.031], [-6.754, 3.104, 18.966], [-0.54, 1.756, 19.04], [-2.612, 3.092, 18.984], [-6.744, 4.441, 21.023], [-8.82, 0.41, 21.061], [-2.611, 4.441, 21.015], [-4.676, 0.4, 21.116], [-10.898, 4.441, 21.01], [-0.541, 0.398, 21.117], [-6.763, 1.766, 21.017], [-8.82, 3.108, 21.083], [-2.608, 1.744, 21.052], [-4.681, 3.089, 21.12], [-10.878, 1.766, 21.02], [-0.536, 3.091, 21.119]]}}, {"contact_face": "(100)", "contact_strains_percent": [-5.1, -6.1], "area_angstrom2": 58.5, "formula": "Al102N63Ni35", "electron_barrier_eV": 2.2, "hole_barrier_eV": 3.41, "interface_energy_J_per_m2": 1.95, "rough_electron_barrier_at_the_opposite_face_eV": 2.0, "k_mesh": [6, 4, 1], "largest_force_eV_per_angstrom": 0.064, "relaxation_settled": true, "thickest_mixed_layer_angstrom": 0.0, "contact_atoms": 74, "contact_atoms_over_3.6_angstrom_from_the_semiconductors": 56, "structure_from_the_learned_potential": {"lattice_angstrom": [[0.0, 5.38, 0.0], [-10.871, -2.69, 0.0], [2.916, -1.329, 37.762]], "species": ["Al", "Al", "Al", "Al", "Al", "Al", "Al", "Al", "Ni", "Ni", "Ni", "Ni", "Ni", "Ni", "Ni", "Ni", "Al", "Al", "Al", "Al", "Al", "Al", "Al", "N", "N", "N", "N", "N", "N", "N", "Al", "Al", "Al", "Al", "Al", "Al", "Al", "N", "N", "N", "N", "N", "N", "N", "Al", "Al", "Al", "Al", "Al", "Al", "Al", "N", "N", "N", "N", "N", "N", "N", "Al", "Al", "Al", "Al", "Al", "Al", "Al", "N", "N", "N", "N", "N", "N", "N", "Al", "Al", "Al", "Al", "Al", "Al", "Al", "N", "N", "N", "N", "N", "N", "N", "Al", "Al", "Al", "Al", "Al", "Al", "Al", "N", "N", "N", "N", "N", "N", "N", "Al", "Al", "Al", "Al", "Al", "Al", "Al", "N", "N", "N", "N", "N", "N", "N", "Al", "Al", "Al", "Al", "Al", "Al", "Al", "N", "N", "N", "N", "N", "N", "N", "Al", "Al", "Al", "Al", "Al", "Al", "Al", "N", "N", "N", "N", "N", "N", "N", "Al", "Al", "Al", "Al", "Al", "Al", "Al", "Ni", "Ni", "Ni", "Al", "Al", "Al", "Al", "Al", "Al", "Al", "Al", "Ni", "Ni", "Ni", "Ni", "Ni", "Ni", "Ni", "Ni", "Al", "Al", "Al", "Al", "Al", "Al", "Al", "Al", "Ni", "Ni", "Ni", "Ni", "Ni", "Ni", "Ni", "Ni", "Al", "Al", "Al", "Al", "Al", "Al", "Al", "Al", "Ni", "Ni", "Ni", "Ni", "Ni", "Ni", "Ni", "Ni"], "cartesian_positions_angstrom": [[-1.552, 2.723, -15.374], [-9.686, 0.036, -15.309], [-4.294, 2.724, -15.313], [-9.698, 2.725, -15.263], [-4.283, 0.036, -15.267], [-1.553, 0.034, -15.275], [-6.99, 0.038, -15.228], [-6.992, 2.726, -15.228], [-0.211, 1.43, -13.791], [-2.898, 1.43, -13.793], [-0.215, 4.013, -13.784], [-2.897, 4.012, -13.787], [-8.38, -1.301, -13.66], [-5.602, -1.316, -13.663], [-5.6, 1.39, -13.66], [-8.379, 1.375, -13.66], [-1.556, 2.695, -12.243], [-4.367, 2.729, -12.192], [-9.614, 0.039, -12.191], [-6.727, 0.045, -12.156], [-7.253, 2.736, -12.155], [-3.659, 0.041, -12.161], [-10.318, 2.732, -12.16], [-1.553, 2.687, -10.33], [-3.174, 0.003, -10.315], [-10.802, 2.693, -10.314], [-4.632, 2.688, -10.284], [-9.345, -0.001, -10.284], [-6.276, -0.004, -10.276], [-7.7, 2.686, -10.274], [-1.553, 4.499, -9.746], [-0.011, 1.79, -9.663], [-3.096, 1.79, -9.663], [-4.705, -0.907, -9.649], [-9.273, 1.783, -9.648], [-6.178, 1.778, -9.635], [-7.8, -0.912, -9.635], [-1.553, 4.49, -7.846], [-0.006, 1.793, -7.793], [-3.1, 1.792, -7.793], [-4.671, -0.9, -7.783], [-9.305, 1.79, -7.782], [-6.201, 1.788, -7.77], [-7.776, -0.902, -7.77], [-0.004, -0.003, -7.181], [-3.103, -0.004, -7.181], [-1.553, 2.7, -7.18], [-9.326, -0.003, -7.155], [-4.651, 2.687, -7.156], [-7.759, 2.686, -7.151], [-6.218, -0.004, -7.151], [-9.322, -0.002, -5.278], [-6.212, -0.003, -5.275], [-7.764, 2.686, -5.275], [-3.103, -0.002, -5.294], [-4.655, 2.688, -5.278], [-0.004, -0.002, -5.294], [-1.553, 2.695, -5.294], [-0.004, 1.792, -4.675], [-7.767, -0.898, -4.668], [-9.321, 1.793, -4.672], [-4.656, -0.897, -4.672], [-6.21, 1.792, -4.668], [-1.553, 4.483, -4.673], [-3.103, 1.792, -4.675], [0.0, 1.793, -2.781], [-7.765, -0.897, -2.781], [-9.318, 1.793, -2.781], [-4.659, -0.897, -2.781], [-6.212, 1.793, -2.781], [-1.553, 4.483, -2.781], [-3.106, 1.793, -2.781], [-9.318, 0.0, -2.193], [-6.212, 0.0, -2.193], [-7.765, 2.69, -2.193], [-3.106, 0.0, -2.193], [-4.659, 2.69, -2.193], [0.0, 0.0, -2.193], [-1.553, 2.69, -2.193], [-9.318, 0.0, -0.294], [-6.212, 0.0, -0.294], [-7.765, 2.69, -0.294], [-3.106, 0.0, -0.294], [-4.659, 2.69, -0.294], [0.0, 0.0, -0.294], [-1.553, 2.69, -0.294], [0.0, 1.793, 0.294], [-7.765, -0.897, 0.294], [-9.318, 1.793, 0.294], [-4.659, -0.897, 0.294], [-6.212, 1.793, 0.294], [-1.553, 4.483, 0.294], [-3.106, 1.793, 0.294], [0.0, 1.793, 2.193], [-7.765, -0.897, 2.193], [-9.318, 1.793, 2.193], [-4.659, -0.897, 2.193], [-6.212, 1.793, 2.193], [-1.553, 4.483, 2.193], [-3.106, 1.793, 2.193], [-9.318, 0.0, 2.781], [-6.212, 0.0, 2.781], [-7.765, 2.69, 2.781], [-3.106, 0.0, 2.781], [-4.659, 2.69, 2.781], [0.0, 0.0, 2.781], [-1.553, 2.69, 2.781], [-9.311, -0.001, 4.693], [-6.208, 0.003, 4.694], [-7.758, 2.691, 4.696], [-3.112, 0.001, 4.695], [-4.663, 2.692, 4.694], [0.0, -0.004, 4.694], [-1.559, 2.689, 4.693], [-0.0, 1.796, 5.237], [-7.752, -0.896, 5.26], [-9.309, 1.794, 5.249], [-4.664, -0.899, 5.27], [-6.207, 1.792, 5.271], [-1.562, 4.484, 5.249], [-3.118, 1.794, 5.26], [-10.87, -0.892, 7.149], [-9.308, 1.794, 7.175], [-1.562, 4.484, 7.175], [-7.747, -0.895, 7.186], [-3.123, 1.795, 7.186], [-6.207, 1.793, 7.2], [-4.662, -0.896, 7.199], [0.0, 0.007, 7.669], [-9.311, -0.011, 7.698], [-1.558, 2.679, 7.697], [-7.754, 2.695, 7.731], [-3.116, 0.005, 7.732], [-4.668, 2.698, 7.778], [-6.202, 0.008, 7.777], [-0.001, 5.379, 9.593], [-9.32, -0.024, 9.622], [-1.551, 2.666, 9.622], [-7.768, 2.695, 9.677], [-3.106, 0.005, 9.678], [-6.197, 0.015, 9.726], [-4.674, 2.706, 9.727], [-9.344, 1.743, 10.113], [-1.528, 4.433, 10.114], [-0.002, 1.804, 10.206], [-3.107, 1.829, 10.261], [-7.766, -0.86, 10.263], [-6.217, 1.8, 10.346], [-4.656, -0.889, 10.349], [-10.869, -2.666, 11.75], [-8.048, 2.729, 11.79], [-2.82, 0.041, 11.794], [-9.503, -1.27, 13.116], [-1.364, 1.42, 13.118], [-9.494, 1.368, 13.145], [-1.374, 4.06, 13.149], [-6.778, -1.277, 13.173], [-4.089, 1.414, 13.179], [-6.766, 1.378, 13.186], [-4.103, 4.069, 13.19], [-10.866, 0.045, 14.693], [-5.41, 2.742, 14.718], [-5.464, 0.053, 14.719], [-8.152, 2.745, 14.695], [-2.715, 0.056, 14.696], [-10.865, -2.636, 14.691], [-8.186, 0.049, 14.726], [-2.681, 2.739, 14.728], [-1.343, 4.1, 16.259], [-4.06, 4.096, 16.252], [-6.808, -1.3, 16.259], [-9.517, -1.306, 16.264], [-1.345, 1.383, 16.259], [-4.062, 1.39, 16.256], [-6.81, 1.406, 16.258], [-9.518, 1.41, 16.265], [-2.709, 0.052, 17.832], [-5.436, 0.051, 17.781], [-8.16, 0.05, 17.802], [-10.868, 0.05, 17.814], [-2.704, 2.742, 17.786], [-5.431, 2.743, 17.781], [-8.156, 2.743, 17.847], [-10.868, -2.637, 17.848], [-1.371, 4.08, 19.38], [-4.08, 4.084, 19.357], [-6.777, -1.289, 19.374], [-9.508, -1.288, 19.394], [-1.368, 1.403, 19.388], [-4.076, 1.401, 19.357], [-6.773, 1.394, 19.365], [-9.508, 1.391, 19.384], [-2.746, 0.048, 20.939], [-5.41, 0.056, 20.949], [-8.124, 0.064, 20.935], [-10.888, 0.064, 20.937], [-2.745, 2.746, 20.954], [-5.406, 2.737, 20.949], [-8.122, 2.728, 20.923], [-10.888, -2.652, 20.928]]}, "structure_relaxed_in_r2scan": {"lattice_angstrom": [[0.0, 5.38, 0.0], [-10.871, -2.69, 0.0], [2.917, -1.323, 37.813]], "species": ["Al", "Al", "Al", "Al", "Al", "Al", "Al", "Al", "Ni", "Ni", "Ni", "Ni", "Ni", "Ni", "Ni", "Ni", "Al", "Al", "Al", "Al", "Al", "Al", "Al", "N", "N", "N", "N", "N", "N", "N", "Al", "Al", "Al", "Al", "Al", "Al", "Al", "N", "N", "N", "N", "N", "N", "N", "Al", "Al", "Al", "Al", "Al", "Al", "Al", "N", "N", "N", "N", "N", "N", "N", "Al", "Al", "Al", "Al", "Al", "Al", "Al", "N", "N", "N", "N", "N", "N", "N", "Al", "Al", "Al", "Al", "Al", "Al", "Al", "N", "N", "N", "N", "N", "N", "N", "Al", "Al", "Al", "Al", "Al", "Al", "Al", "N", "N", "N", "N", "N", "N", "N", "Al", "Al", "Al", "Al", "Al", "Al", "Al", "N", "N", "N", "N", "N", "N", "N", "Al", "Al", "Al", "Al", "Al", "Al", "Al", "N", "N", "N", "N", "N", "N", "N", "Al", "Al", "Al", "Al", "Al", "Al", "Al", "N", "N", "N", "N", "N", "N", "N", "Al", "Al", "Al", "Al", "Al", "Al", "Al", "Ni", "Ni", "Ni", "Al", "Al", "Al", "Al", "Al", "Al", "Al", "Al", "Ni", "Ni", "Ni", "Ni", "Ni", "Ni", "Ni", "Ni", "Al", "Al", "Al", "Al", "Al", "Al", "Al", "Al", "Ni", "Ni", "Ni", "Ni", "Ni", "Ni", "Ni", "Ni", "Al", "Al", "Al", "Al", "Al", "Al", "Al", "Al", "Ni", "Ni", "Ni", "Ni", "Ni", "Ni", "Ni", "Ni"], "cartesian_positions_angstrom": [[-1.554, 2.725, -15.385], [-9.683, 0.044, -15.278], [-4.301, 2.725, -15.278], [-9.699, 2.735, -15.234], [-4.285, 0.05, -15.235], [-1.554, 0.047, -15.278], [-6.986, 0.05, -15.18], [-6.991, 2.731, -15.179], [-0.239, 1.448, -13.758], [-2.866, 1.448, -13.756], [-0.254, 4.013, -13.758], [-2.861, 4.013, -13.763], [-8.394, -1.292, -13.613], [-5.569, -1.302, -13.618], [-5.582, 1.396, -13.602], [-8.414, 1.388, -13.612], [-1.553, 2.686, -12.195], [-4.366, 2.73, -12.148], [-9.612, 0.041, -12.148], [-6.73, 0.046, -12.133], [-7.252, 2.732, -12.133], [-3.717, 0.048, -12.165], [-10.265, 2.734, -12.164], [-1.552, 2.684, -10.283], [-3.182, 0.002, -10.291], [-10.794, 2.693, -10.29], [-4.626, 2.691, -10.229], [-9.35, -0.001, -10.23], [-6.284, -0.002, -10.229], [-7.692, 2.689, -10.229], [-1.553, 4.504, -9.764], [-0.009, 1.786, -9.662], [-3.097, 1.787, -9.663], [-4.709, -0.906, -9.646], [-9.266, 1.783, -9.647], [-6.175, 1.778, -9.631], [-7.801, -0.912, -9.629], [-1.553, 4.493, -7.826], [-0.008, 1.792, -7.764], [-3.098, 1.792, -7.765], [-4.67, -0.897, -7.752], [-9.306, 1.792, -7.753], [-6.198, 1.788, -7.737], [-7.778, -0.902, -7.736], [-0.004, -0.003, -7.188], [-3.101, -0.002, -7.188], [-1.553, 2.703, -7.19], [-9.328, -0.002, -7.163], [-4.649, 2.688, -7.163], [-7.758, 2.685, -7.156], [-6.219, -0.004, -7.155], [-9.322, -0.001, -5.266], [-6.213, -0.003, -5.261], [-7.764, 2.687, -5.261], [-3.102, -0.002, -5.282], [-4.654, 2.689, -5.266], [-0.004, -0.002, -5.282], [-1.553, 2.697, -5.283], [-0.004, 1.793, -4.685], [-7.767, -0.898, -4.677], [-9.321, 1.793, -4.681], [-4.656, -0.897, -4.681], [-6.209, 1.792, -4.677], [-1.553, 4.484, -4.681], [-3.102, 1.793, -4.685], [0.0, 1.793, -2.781], [-7.765, -0.897, -2.781], [-9.318, 1.793, -2.781], [-4.659, -0.897, -2.781], [-6.212, 1.793, -2.781], [-1.553, 4.483, -2.781], [-3.106, 1.793, -2.781], [-9.318, 0.0, -2.193], [-6.212, 0.0, -2.193], [-7.765, 2.69, -2.193], [-3.106, 0.0, -2.193], [-4.659, 2.69, -2.193], [0.0, 0.0, -2.193], [-1.553, 2.69, -2.193], [-9.318, 0.0, -0.294], [-6.212, 0.0, -0.294], [-7.765, 2.69, -0.294], [-3.106, 0.0, -0.294], [-4.659, 2.69, -0.294], [0.0, 0.0, -0.294], [-1.553, 2.69, -0.294], [0.0, 1.793, 0.294], [-7.765, -0.897, 0.294], [-9.318, 1.793, 0.294], [-4.659, -0.897, 0.294], [-6.212, 1.793, 0.294], [-1.553, 4.483, 0.294], [-3.106, 1.793, 0.294], [0.0, 1.793, 2.193], [-7.765, -0.897, 2.193], [-9.318, 1.793, 2.193], [-4.659, -0.897, 2.193], [-6.212, 1.793, 2.193], [-1.553, 4.483, 2.193], [-3.106, 1.793, 2.193], [-9.318, 0.0, 2.781], [-6.212, 0.0, 2.781], [-7.765, 2.69, 2.781], [-3.106, 0.0, 2.781], [-4.659, 2.69, 2.781], [0.0, 0.0, 2.781], [-1.553, 2.69, 2.781], [-9.311, -0.004, 4.677], [-6.209, 0.0, 4.681], [-7.758, 2.689, 4.682], [-3.112, -0.001, 4.682], [-4.662, 2.69, 4.681], [0.0, -0.006, 4.679], [-1.559, 2.685, 4.676], [-0.0, 1.794, 5.25], [-7.754, -0.898, 5.274], [-9.309, 1.79, 5.259], [-4.664, -0.901, 5.283], [-6.207, 1.789, 5.284], [-1.562, 4.479, 5.259], [-3.117, 1.792, 5.274], [-10.871, -0.896, 7.141], [-9.307, 1.786, 7.156], [-1.564, 4.475, 7.156], [-7.748, -0.899, 7.178], [-3.123, 1.791, 7.176], [-6.206, 1.786, 7.188], [-4.665, -0.904, 7.187], [-0.0, -0.002, 7.693], [-9.312, -0.016, 7.735], [-1.559, 2.674, 7.735], [-7.755, 2.687, 7.762], [-3.116, -0.003, 7.759], [-4.67, 2.691, 7.811], [-6.201, 0.001, 7.812], [-0.001, 5.365, 9.568], [-9.319, -0.03, 9.632], [-1.552, 2.659, 9.633], [-7.766, 2.681, 9.655], [-3.106, -0.009, 9.652], [-6.192, 0.004, 9.731], [-4.678, 2.694, 9.729], [-9.35, 1.741, 10.162], [-1.523, 4.431, 10.162], [-0.0, 1.783, 10.258], [-3.111, 1.811, 10.304], [-7.76, -0.876, 10.305], [-6.226, 1.79, 10.392], [-4.642, -0.901, 10.392], [-10.869, -2.654, 11.812], [-8.088, 2.746, 11.832], [-2.779, 0.053, 11.836], [-9.505, -1.265, 13.184], [-1.363, 1.423, 13.185], [-9.497, 1.396, 13.217], [-1.371, 4.083, 13.216], [-6.776, -1.259, 13.19], [-4.094, 1.429, 13.186], [-6.757, 1.406, 13.2], [-4.112, 4.092, 13.201], [-10.871, 0.061, 14.756], [-5.405, 2.759, 14.76], [-5.462, 0.072, 14.755], [-8.136, 2.758, 14.749], [-2.733, 0.069, 14.748], [-10.869, -2.622, 14.78], [-8.179, 0.067, 14.768], [-2.691, 2.755, 14.768], [-1.358, 4.113, 16.312], [-4.07, 4.109, 16.3], [-6.798, -1.284, 16.3], [-9.506, -1.291, 16.312], [-1.36, 1.4, 16.312], [-4.071, 1.406, 16.303], [-6.799, 1.418, 16.304], [-9.508, 1.422, 16.316], [-2.719, 0.066, 17.888], [-5.44, 0.064, 17.845], [-8.154, 0.062, 17.855], [-10.865, 0.064, 17.85], [-2.71, 2.757, 17.843], [-5.434, 2.758, 17.841], [-8.148, 2.758, 17.895], [-10.866, -2.622, 17.882], [-1.368, 4.094, 19.429], [-4.08, 4.096, 19.416], [-6.776, -1.276, 19.438], [-9.51, -1.276, 19.451], [-1.366, 1.416, 19.437], [-4.078, 1.416, 19.413], [-6.773, 1.406, 19.427], [-9.51, 1.405, 19.44], [-2.75, 0.062, 20.981], [-5.399, 0.071, 21.01], [-8.118, 0.078, 20.999], [-10.902, 0.078, 21.011], [-2.747, 2.758, 21.016], [-5.396, 2.751, 21.014], [-8.113, 2.741, 20.979], [-10.903, -2.638, 20.982]]}}, {"contact_face": "(111)", "contact_strains_percent": [1.5, 1.5], "area_angstrom2": 58.5, "formula": "Al95N63Ni33", "electron_barrier_eV": 2.59, "hole_barrier_eV": 3.02, "interface_energy_J_per_m2": 2.68, "rough_electron_barrier_at_the_opposite_face_eV": 2.23, "k_mesh": [4, 4, 1], "largest_force_eV_per_angstrom": 0.086, "relaxation_settled": true, "thickest_mixed_layer_angstrom": 0.0, "contact_atoms": 65, "contact_atoms_over_3.6_angstrom_from_the_semiconductors": 42, "structure_from_the_learned_potential": {"lattice_angstrom": [[-1.553, 8.069, 0.0], [-6.212, -5.38, 0.0], [3.106, 0.907, 36.329]], "species": ["Al", "Al", "Al", "Al", "Ni", "Ni", "Ni", "Ni", "Al", "Al", "Al", "Al", "Ni", "Ni", "Ni", "Ni", "Al", "Al", "Al", "Al", "N", "N", "N", "N", "N", "N", "N", "Al", "Al", "Al", "Al", "Al", "Al", "Al", "N", "N", "N", "N", "N", "N", "N", "Al", "Al", "Al", "Al", "Al", "Al", "Al", "N", "N", "N", "N", "N", "N", "N", "Al", "Al", "Al", "Al", "Al", "Al", "Al", "N", "N", "N", "N", "N", "N", "N", "Al", "Al", "Al", "Al", "Al", "Al", "Al", "N", "N", "N", "N", "N", "N", "N", "Al", "Al", "Al", "Al", "Al", "Al", "Al", "N", "N", "N", "N", "N", "N", "N", "Al", "Al", "Al", "Al", "Al", "Al", "Al", "N", "N", "N", "N", "N", "N", "N", "Al", "Al", "Al", "Al", "Al", "Al", "Al", "N", "N", "N", "N", "N", "N", "N", "Al", "Al", "Al", "Al", "Al", "Al", "Al", "N", "N", "N", "N", "N", "N", "N", "Al", "Al", "Al", "Al", "Al", "Al", "Al", "Ni", "Ni", "Ni", "Ni", "Ni", "Al", "Al", "Al", "Al", "Ni", "Ni", "Ni", "Ni", "Al", "Al", "Al", "Al", "Ni", "Ni", "Ni", "Ni", "Al", "Al", "Al", "Al", "Ni", "Ni", "Ni", "Ni", "Al", "Al", "Al", "Al", "Ni", "Ni", "Ni", "Ni", "Al", "Al", "Al", "Al", "Ni", "Ni", "Ni", "Ni"], "cartesian_positions_angstrom": [[-1.552, -0.906, -15.299], [-2.317, 3.124, -15.154], [-4.657, -3.579, -15.153], [-5.448, 0.436, -15.154], [-4.659, 2.683, -14.356], [-3.897, -1.336, -14.234], [-1.557, 5.351, -14.232], [-0.757, 1.343, -14.235], [-3.872, 4.898, -13.505], [-6.968, 2.259, -13.506], [-3.134, 0.897, -13.498], [-6.211, -1.8, -13.482], [-1.552, -0.901, -13.038], [-2.27, 3.095, -12.757], [-4.652, -3.521, -12.758], [-5.499, 0.413, -12.758], [-4.66, 2.683, -12.038], [-1.699, 5.564, -11.81], [-3.645, -1.317, -11.81], [-0.867, 1.12, -11.811], [-6.358, 0.028, -10.38], [-1.508, 2.547, -10.381], [-4.558, -2.583, -10.379], [-3.181, -0.118, -10.277], [-0.06, 0.118, -10.28], [-2.969, 5.371, -10.277], [-4.658, 2.687, -10.198], [-6.287, 1.827, -9.716], [-3.1, 1.706, -9.715], [-4.589, 4.526, -9.715], [-1.552, -0.898, -9.65], [-1.551, 4.327, -9.612], [-4.794, -0.825, -9.613], [-6.081, -3.512, -9.613], [-6.233, 1.789, -7.816], [-4.651, 4.502, -7.816], [-3.093, 1.775, -7.816], [-1.553, -0.899, -7.772], [-1.547, 4.437, -7.76], [-4.701, -0.882, -7.761], [-6.176, -3.56, -7.761], [-4.659, 2.689, -7.217], [-3.102, 5.374, -7.172], [-6.212, -5.375, -7.173], [-3.111, -0.003, -7.173], [-6.238, 0.013, -7.143], [-1.552, 2.659, -7.143], [-4.634, -2.676, -7.142], [-4.651, -2.688, -5.269], [-6.219, 0.005, -5.27], [-3.109, -0.002, -5.287], [-4.659, 2.688, -5.312], [0.001, 0.002, -5.287], [-1.555, 2.68, -5.27], [-3.104, 5.376, -5.286], [-6.208, -3.589, -4.669], [-1.556, 4.479, -4.669], [-4.66, -0.893, -4.669], [-6.211, 1.8, -4.675], [-1.553, -0.898, -4.677], [-3.113, 1.79, -4.675], [-4.653, 4.477, -4.675], [-6.212, -3.586, -2.781], [-1.553, 4.483, -2.781], [-4.659, -0.897, -2.781], [-6.212, 1.793, -2.781], [-1.553, -0.897, -2.781], [-3.106, 1.793, -2.781], [-4.659, 4.483, -2.781], [-4.659, -2.69, -2.193], [-6.212, 0.0, -2.193], [-3.106, 0.0, -2.193], [-4.659, 2.69, -2.193], [0.0, 0.0, -2.193], [-1.553, 2.69, -2.193], [-3.106, 5.38, -2.193], [-4.659, -2.69, -0.294], [-6.212, 0.0, -0.294], [-3.106, 0.0, -0.294], [-4.659, 2.69, -0.294], [0.0, 0.0, -0.294], [-1.553, 2.69, -0.294], [-3.106, 5.38, -0.294], [-6.212, -3.586, 0.294], [-1.553, 4.483, 0.294], [-4.659, -0.897, 0.294], [-6.212, 1.793, 0.294], [-1.553, -0.897, 0.294], [-3.106, 1.793, 0.294], [-4.659, 4.483, 0.294], [-6.212, -3.586, 2.193], [-1.553, 4.483, 2.193], [-4.659, -0.897, 2.193], [-6.212, 1.793, 2.193], [-1.553, -0.897, 2.193], [-3.106, 1.793, 2.193], [-4.659, 4.483, 2.193], [-4.659, -2.69, 2.781], [-6.212, 0.0, 2.781], [-3.106, 0.0, 2.781], [-4.659, 2.69, 2.781], [0.0, 0.0, 2.781], [-1.553, 2.69, 2.781], [-3.106, 5.38, 2.781], [-4.664, -2.692, 4.688], [-6.214, -0.001, 4.688], [-3.104, -0.0, 4.688], [-4.66, 2.692, 4.688], [0.0, 0.005, 4.688], [-1.548, 2.687, 4.688], [-3.106, 5.38, 4.706], [-6.212, -3.586, 5.274], [-1.548, 4.474, 5.263], [-4.658, -0.899, 5.253], [-6.216, 1.794, 5.253], [-1.548, -0.887, 5.263], [-3.104, 1.796, 5.252], [-4.67, 4.484, 5.262], [-6.216, 1.794, 7.16], [-4.656, -0.899, 7.159], [-3.103, 1.799, 7.159], [-4.678, 4.488, 7.189], [-1.539, -0.88, 7.191], [-1.546, 4.465, 7.19], [-6.211, -3.585, 7.209], [-3.106, 5.381, 7.675], [-6.195, 0.007, 7.724], [-3.119, 0.013, 7.724], [-4.662, 2.675, 7.723], [-4.673, -2.666, 7.768], [-1.564, 2.668, 7.768], [-7.738, 2.694, 7.769], [-3.107, 5.38, 9.583], [-6.197, 0.005, 9.623], [-4.664, 2.676, 9.622], [-3.118, 0.012, 9.623], [-4.684, -2.648, 9.745], [-7.718, 2.69, 9.747], [-1.578, 2.65, 9.744], [-1.526, 4.498, 10.115], [-4.662, 4.453, 10.115], [-1.582, -0.879, 10.115], [-6.214, -3.585, 10.359], [-4.661, -0.818, 10.369], [-3.175, 1.756, 10.368], [-6.144, 1.754, 10.369], [-3.104, 5.38, 11.673], [-1.594, 3.309, 12.202], [-4.098, -2.961, 12.206], [-0.512, -0.346, 12.203], [-4.659, 0.897, 12.347], [-7.052, 0.317, 12.793], [-3.962, 3.261, 12.793], [-2.961, -0.887, 12.796], [-6.21, -3.586, 13.092], [-6.173, 2.649, 13.69], [-5.42, -1.295, 13.692], [-2.382, 1.334, 13.69], [-3.105, 5.38, 13.96], [-1.559, 3.574, 14.574], [-3.889, -3.125, 14.577], [-0.762, -0.447, 14.575], [-4.656, 0.895, 14.651], [-6.975, 0.421, 15.368], [-3.906, 3.14, 15.368], [-3.088, -0.876, 15.376], [-6.212, -3.585, 15.487], [-5.43, -1.342, 16.206], [-2.332, 1.348, 16.206], [-6.21, 2.685, 16.189], [-3.104, 5.38, 16.283], [-0.765, -0.438, 17.059], [-3.896, -3.133, 17.06], [-1.545, 3.572, 17.054], [-4.654, 0.897, 17.068], [-6.212, -3.585, 17.903], [-3.102, -0.892, 17.865], [-6.983, 0.444, 17.86], [-3.884, 3.141, 17.86], [-3.103, 5.386, 18.703], [-6.208, 2.684, 18.652], [-2.337, 1.347, 18.699], [-5.424, -1.342, 18.699], [-0.783, -0.449, 19.538], [-3.879, -3.127, 19.538], [-1.551, 3.589, 19.514], [-4.65, 0.894, 19.544], [-3.874, 3.155, 20.334], [-6.977, 0.437, 20.334], [-3.103, -0.893, 20.342], [-6.226, -3.585, 20.348]]}, "structure_relaxed_in_r2scan": {"lattice_angstrom": [[-1.553, 8.069, 0.0], [-6.212, -5.38, 0.0], [3.126, 0.91, 36.381]], "species": ["Al", "Al", "Al", "Al", "Ni", "Ni", "Ni", "Ni", "Al", "Al", "Al", "Al", "Ni", "Ni", "Ni", "Ni", "Al", "Al", "Al", "Al", "N", "N", "N", "N", "N", "N", "N", "Al", "Al", "Al", "Al", "Al", "Al", "Al", "N", "N", "N", "N", "N", "N", "N", "Al", "Al", "Al", "Al", "Al", "Al", "Al", "N", "N", "N", "N", "N", "N", "N", "Al", "Al", "Al", "Al", "Al", "Al", "Al", "N", "N", "N", "N", "N", "N", "N", "Al", "Al", "Al", "Al", "Al", "Al", "Al", "N", "N", "N", "N", "N", "N", "N", "Al", "Al", "Al", "Al", "Al", "Al", "Al", "N", "N", "N", "N", "N", "N", "N", "Al", "Al", "Al", "Al", "Al", "Al", "Al", "N", "N", "N", "N", "N", "N", "N", "Al", "Al", "Al", "Al", "Al", "Al", "Al", "N", "N", "N", "N", "N", "N", "N", "Al", "Al", "Al", "Al", "Al", "Al", "Al", "N", "N", "N", "N", "N", "N", "N", "Al", "Al", "Al", "Al", "Al", "Al", "Al", "Ni", "Ni", "Ni", "Ni", "Ni", "Al", "Al", "Al", "Al", "Ni", "Ni", "Ni", "Ni", "Al", "Al", "Al", "Al", "Ni", "Ni", "Ni", "Ni", "Al", "Al", "Al", "Al", "Ni", "Ni", "Ni", "Ni", "Al", "Al", "Al", "Al", "Ni", "Ni", "Ni", "Ni", "Al", "Al", "Al", "Al", "Ni", "Ni", "Ni", "Ni"], "cartesian_positions_angstrom": [[-1.568, -0.907, -15.307], [-2.326, 3.116, -15.165], [-4.667, -3.581, -15.173], [-5.465, 0.427, -15.165], [-4.672, 2.677, -14.402], [-3.907, -1.342, -14.243], [-1.567, 5.343, -14.253], [-0.763, 1.338, -14.248], [-3.888, 4.89, -13.517], [-6.975, 2.24, -13.514], [-3.14, 0.899, -13.51], [-6.22, -1.808, -13.501], [-1.565, -0.911, -13.032], [-2.28, 3.092, -12.764], [-4.667, -3.551, -12.79], [-5.507, 0.398, -12.754], [-4.66, 2.689, -12.072], [-1.746, 5.558, -11.831], [-3.642, -1.294, -11.821], [-0.84, 1.087, -11.828], [-6.356, 0.028, -10.324], [-1.5, 2.548, -10.318], [-4.557, -2.569, -10.314], [-3.183, -0.121, -10.238], [-0.066, 0.131, -10.23], [-2.962, 5.37, -10.233], [-4.66, 2.686, -10.211], [-6.288, 1.83, -9.728], [-3.098, 1.71, -9.729], [-4.589, 4.527, -9.727], [-1.552, -0.897, -9.658], [-1.543, 4.331, -9.608], [-4.792, -0.824, -9.603], [-6.081, -3.501, -9.608], [-6.229, 1.792, -7.798], [-4.65, 4.498, -7.798], [-3.095, 1.779, -7.799], [-1.552, -0.896, -7.751], [-1.545, 4.441, -7.733], [-4.697, -0.878, -7.73], [-6.176, -3.559, -7.732], [-4.658, 2.689, -7.222], [-3.1, 5.374, -7.183], [-6.208, -5.372, -7.183], [-3.111, 0.0, -7.181], [-6.236, 0.016, -7.148], [-1.552, 2.661, -7.151], [-4.631, -2.675, -7.15], [-4.649, -2.686, -5.26], [-6.219, 0.007, -5.259], [-3.108, 0.0, -5.277], [-4.658, 2.69, -5.3], [0.002, 0.004, -5.278], [-1.554, 2.68, -5.261], [-3.103, 5.377, -5.278], [-6.206, -3.587, -4.677], [-1.556, 4.48, -4.677], [-4.659, -0.891, -4.677], [-6.21, 1.801, -4.681], [-1.552, -0.896, -4.686], [-3.112, 1.791, -4.681], [-4.652, 4.479, -4.682], [-6.212, -3.586, -2.781], [-1.553, 4.483, -2.781], [-4.659, -0.897, -2.781], [-6.212, 1.793, -2.781], [-1.553, -0.897, -2.781], [-3.106, 1.793, -2.781], [-4.659, 4.483, -2.781], [-4.659, -2.69, -2.193], [-6.212, 0.0, -2.193], [-3.106, 0.0, -2.193], [-4.659, 2.69, -2.193], [0.0, 0.0, -2.193], [-1.553, 2.69, -2.193], [-3.106, 5.38, -2.193], [-4.659, -2.69, -0.294], [-6.212, 0.0, -0.294], [-3.106, 0.0, -0.294], [-4.659, 2.69, -0.294], [0.0, 0.0, -0.294], [-1.553, 2.69, -0.294], [-3.106, 5.38, -0.294], [-6.212, -3.586, 0.294], [-1.553, 4.483, 0.294], [-4.659, -0.897, 0.294], [-6.212, 1.793, 0.294], [-1.553, -0.897, 0.294], [-3.106, 1.793, 0.294], [-4.659, 4.483, 0.294], [-6.212, -3.586, 2.193], [-1.553, 4.483, 2.193], [-4.659, -0.897, 2.193], [-6.212, 1.793, 2.193], [-1.553, -0.897, 2.193], [-3.106, 1.793, 2.193], [-4.659, 4.483, 2.193], [-4.659, -2.69, 2.781], [-6.212, 0.0, 2.781], [-3.106, 0.0, 2.781], [-4.659, 2.69, 2.781], [0.0, 0.0, 2.781], [-1.553, 2.69, 2.781], [-3.106, 5.38, 2.781], [-4.663, -2.691, 4.678], [-6.214, -0.002, 4.678], [-3.104, -0.0, 4.678], [-4.66, 2.692, 4.678], [0.0, 0.003, 4.678], [-1.551, 2.687, 4.678], [-3.106, 5.38, 4.69], [-6.212, -3.586, 5.278], [-1.551, 4.475, 5.272], [-4.658, -0.898, 5.264], [-6.214, 1.793, 5.264], [-1.548, -0.89, 5.273], [-3.106, 1.795, 5.264], [-4.668, 4.485, 5.273], [-6.213, 1.788, 7.155], [-4.655, -0.895, 7.154], [-3.111, 1.796, 7.155], [-4.677, 4.491, 7.178], [-1.539, -0.885, 7.178], [-1.552, 4.464, 7.178], [-6.213, -3.587, 7.186], [-3.106, 5.38, 7.722], [-6.202, -0.001, 7.752], [-3.113, 0.01, 7.754], [-4.665, 2.681, 7.753], [-4.676, -2.667, 7.783], [-1.566, 2.664, 7.784], [-7.738, 2.692, 7.783], [-3.106, 5.38, 9.605], [-6.2, -0.022, 9.63], [-4.682, 2.691, 9.633], [-3.097, 0.02, 9.634], [-4.696, -2.64, 9.708], [-7.704, 2.694, 9.709], [-1.579, 2.632, 9.709], [-1.527, 4.469, 10.176], [-4.683, 4.469, 10.172], [-1.556, -0.866, 10.173], [-6.211, -3.588, 10.346], [-4.64, -0.82, 10.392], [-3.183, 1.774, 10.39], [-6.155, 1.734, 10.385], [-3.11, 5.383, 11.722], [-1.6, 3.383, 12.331], [-4.056, -2.965, 12.311], [-0.558, -0.374, 12.318], [-4.659, 0.906, 12.366], [-7.039, 0.333, 12.853], [-3.965, 3.255, 12.854], [-2.97, -0.876, 12.855], [-6.214, -3.585, 13.105], [-6.183, 2.659, 13.754], [-5.417, -1.296, 13.753], [-2.375, 1.351, 13.745], [-3.096, 5.389, 14.004], [-1.55, 3.575, 14.667], [-3.887, -3.133, 14.656], [-0.766, -0.439, 14.659], [-4.658, 0.894, 14.696], [-6.971, 0.425, 15.41], [-3.903, 3.124, 15.394], [-3.1, -0.875, 15.41], [-6.211, -3.583, 15.518], [-5.425, -1.338, 16.26], [-2.334, 1.345, 16.258], [-6.207, 2.682, 16.24], [-3.108, 5.376, 16.331], [-0.764, -0.444, 17.113], [-3.897, -3.138, 17.12], [-1.541, 3.574, 17.112], [-4.651, 0.901, 17.118], [-6.209, -3.583, 17.944], [-3.099, -0.895, 17.911], [-6.982, 0.443, 17.906], [-3.879, 3.144, 17.905], [-3.104, 5.382, 18.75], [-6.206, 2.676, 18.696], [-2.338, 1.348, 18.744], [-5.416, -1.336, 18.747], [-0.78, -0.452, 19.583], [-3.883, -3.136, 19.581], [-1.548, 3.583, 19.554], [-4.644, 0.892, 19.586], [-3.879, 3.16, 20.4], [-6.964, 0.438, 20.393], [-3.099, -0.902, 20.402], [-6.229, -3.595, 20.41]]}}], "notes_on_the_results": {"notes": ["the search could add or remove atoms at the chemical potentials given, as if from a reservoir, and the interface energy includes what that gained; had the two crystals been their only source, with pure elements left over, the same cells would give 2.46 J/m², or less if those elements reacted in turn"]}, "run_times": ["structure search with the learned potential PET-MAD, 5 runs (110 to 225 atoms): 500 to 1,161 s each on 16 vCPUs (AMD EPYC, Intel Xeon).", "r²SCAN relaxation in our DFT code, 3 runs (191 to 225 atoms): 180 to 587 s each on 16 vCPUs (Intel Xeon).", "r²SCAN single point in our DFT code (225 atoms): 2,713 s on 16 vCPUs (Intel Xeon).", "r²SCAN single point in our DFT code, 2 runs (191 to 200 atoms): 304 to 322 s each on 16 vCPUs (Intel Xeon)."]}